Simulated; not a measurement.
{"step": "CH2CHNH* → CH2CHN* + H*", "face": "NiAl(110)", "about": "Part of a network of reactions for the thermal atomic layer deposition of NiAl on itself. The slab was cut from the crystal at rev-vdW-DF2's lattice (a = 2.881 Å), and is 6.2 Å thick, with its lowest 50% of atoms held and Al and Ni outermost. In rev-vdW-DF2 it had the lowest surface energy of 8 endings of 5 low-index faces that aren't polar, each in its smallest cell, at chemical potentials midway between those of the film's equilibria with its two neighbouring solids. In rev-vdW-DF2's tests of this slab with Cl, CO and an adatom, a finer k-mesh than the energies' moved an energy of adsorption by up to 0.02 eV (1.2%), a wider cell (where the site was the same) by 0.01 eV (1.1%), and more held layers by 0.04 eV (2.9%), where the percentages are of those energies' mean size.", "method": "Plane-wave PAW DFT in our DFT code. rev-vdW-DF2 made the structures and vibrations, from starts that learned potentials proposed, and r²SCAN+rVV10, optB88-vdW and RPBE are single points on those structures. optB88-vdW is close kin to rev-vdW-DF2, so their agreement shows little, and RPBE has no dispersion, so it binds large fragments too weakly. A star marks what is adsorbed. Each fragment is alone in its cell on a clean face, where a film that grows is crowded and rough. Energies are electronic, with no zero-point energy unless they say so. The slab is Al32Ni32, with its lowest 32 atoms held, in a cell of 0.94 nm² by 25 Å, with a dipole correction. Its k-mesh is 2×2 shifted for structures and 3×3 for energies, which are extrapolated from a Gaussian smearing of 0.2 eV. Each energy had a search for lower electronic states. rev-vdW-DF2's also tested for a magnet, and the other methods have spin only where it found one. Wavenumbers are with the slab held still, so by the reduced mass the stretch of a bond to one of its atoms is too low, by up to about half where that atom is much the lighter. Reactants and products are each at their lowest found, and apart, from runs that aren't among those timed here. Atoms count as bonded within 1.22 times the sum of their covalent radii plus 0.1 Å, and hollows of different stacking aren't told apart.", "search": "The learned potential PET-MAD began 18 scans and 40 guesses with the bonds half made, and refined the lowest, which it also tried at 24 other places. Another learned potential climbed from 32 copies of the lowest tops. DFT tried 3 of the lowest paths, and a lower one may exist. Moves between sites and conformers are taken to be faster than the step. One calculator jumped between all these structures, which is the likely cause of any warning on its trajectory's energy.", "known_errors": ["Against 15 barriers of small molecules on Ru, Rh, Ir and NiAl, derived from measurements (three are those of functionals that match molecular beams, one of them RPBE), the mean absolute error was 0.41 eV (46% of the mean size) in rev-vdW-DF2, 0.50 (55%) in r²SCAN+rVV10, 0.35 (39%) in optB88-vdW and 0.16 (18%) in RPBE. On average rev-vdW-DF2 put the 7 from the gas 0.56 eV (77%) too low, the 5 splittings on the surface 0.29 eV (31%) too low and the 3 recombinations 0.28 eV (22%) too high. In rev-vdW-DF2, 29 differences between them of over 0.2 eV (0.87 on average) were 58% off, and 86% had the right sign. So rev-vdW-DF2 missed our pass mark (0.2 eV and 25%, with differences under 50% off and 85% right in sign). RPBE met it. Trends between faces are barely tested. No measured case had a halogen, a precursor or a large ligand, or was on Mo or a silicide.", "A random 162 steps were searched again on PET-MAD alone, about three times as hard and from another seed. In rev-vdW-DF2 its top was over 0.1 eV lower (about 14% of a typical barrier) in 24, and that much higher in 11. Only 10 of the lower ones were converged saddles that lead to the products, and those were at most 0.5 eV lower.", "As a test of the program alone, VASP made r²SCAN+rVV10 single points on the same structures for 1099 steps of smaller fragments without spin. Its barriers differed from our DFT code's by a mean 0.004 eV (0.6% of their mean size), and by at most 0.03."], "outcome": "The top is a saddle that was converged on DFT's forces, with a negative curvature along its mode. DFT relaxations from its two sides gave the structures before and after it. Those could stop at 0.05 eV/Å, so either may be a shelf and no true minimum.", "top_above_the_reactants_eV": {"rev-vdW-DF2": 1.13, "r²SCAN+rVV10": 1.29, "optB88-vdW": 1.05, "RPBE": 0.9, "range": "0.39 eV, 36% of their mean size (0.24 eV without RPBE)"}, "reaction_energy_eV": {"rev-vdW-DF2": -0.1, "r²SCAN+rVV10": -0.11, "optB88-vdW": -0.14, "RPBE": -0.01, "range": "0.13 eV, of values near zero (0.04 eV without RPBE)", "signs": "too near zero to tell"}, "rates": {"about": "By transition-state theory, at kT/h over the highest in free energy of the top and the two sides, with no tunnelling, diffusion or count of equivalent paths. Where two fragments meet, a constant is per site, and is to be multiplied by both coverages. The adsorbate's atoms vibrate harmonically on a rigid slab, with imaginary modes and those under 50 cm⁻¹ raised to that, which understates the entropy of what is loosely bound.", "°C": [200, 300, 400], "forward": {"rev-vdW-DF2_zero_point_change_to_the_top_eV": -0.21, "rev-vdW-DF2_prefactor_over_the_top_at_300_°C_per_s": "1.5e+14", "log10_rate_constant_per_s": {"rev-vdW-DF2": [4.2, 6.1, 7.4], "r²SCAN+rVV10": [2.6, 4.7, 6.2], "optB88-vdW": [5.1, 6.8, 8.0], "RPBE": [6.7, 8.1, 9.1], "range": [4.1, 3.4, 2.9], "range_without_RPBE": [2.5, 2.1, 1.8]}}, "backward": {"rev-vdW-DF2_zero_point_change_to_the_top_eV": -0.05, "rev-vdW-DF2_prefactor_over_the_top_at_300_°C_per_s": "1.3e+14", "log10_rate_constant_per_s": {"rev-vdW-DF2": [1.4, 3.7, 5.3], "r²SCAN+rVV10": [-0.4, 2.2, 4.1], "optB88-vdW": [1.8, 4.1, 5.6], "RPBE": [4.8, 6.5, 7.7], "range": [5.2, 4.3, 3.6], "range_without_RPBE": [2.2, 1.9, 1.5]}}}, "in_rev-vdW-DF2": {"apart": {"CH2CHNH*": "C to 1 Ni (×2); N to 1 Al and 1 Ni", "CH2CHN*": "C to 1 Al; C to 1 Ni; N to 1 Al and 2 Ni", "H*": "H to 1 Al and 2 Ni"}, "along_the_path": {"before": {"eV_against_the_top_on_the_structures_mesh": -0.76, "parting_N6–H7_Å": 1.03, "bonded": "N to 2 Al"}, "top": {"eV_against_the_top_on_the_structures_mesh": 0.0, "parting_N6–H7_Å": 1.34, "bonded": "N to 2 Al and 1 Ni; H to 1 Ni"}, "after": {"eV_against_the_top_on_the_structures_mesh": -0.94, "parting_N6–H7_Å": 3.54, "bonded": "N to 2 Al and 1 Ni; H to 1 Al and 1 Ni"}}, "at_the_top": {"bonds_to_the_slab_Å": {"N6–Al(s)": [1.99, 2.0], "N6–Ni(s)": [2.14], "H7–Ni(s)": [1.73]}, "own_bonds_Å": {"C1–H2": 1.09, "C1–H3": 1.09, "C1–C4": 1.34, "C4–H5": 1.1, "C4–N6": 1.41, "N6–H7": 1.34}, "bader_charge_e": -1.09, "bader_charges_e": {"C1": -0.04, "H2": 0.04, "H3": 0.03, "C4": 0.32, "H5": 0.03, "N6": -1.55, "H7": 0.07}, "work_function_eV": {"clean": 4.89, "with_it": 4.49}, "d_band_centre_of_the_bonded_atoms_when_clean_eV": -1.53, "largest_move_of_a_slab_atom_Å": 0.08, "wavenumbers_cm-1": "1141i 60 88 133 233 283 344 567 651 698 861 937 958 1123 1157 1295 1383 1591 3028 3052 3147", "structure_Å": "C1 0.00 0.00 3.40; H2 -0.18 0.25 4.44; H3 -0.36 -0.97 3.03; C4 0.63 0.87 2.59; H5 0.97 1.84 2.97; N6 0.93 0.62 1.23; H7 2.01 -0.16 1.04; Al(s) 2.14 1.60 -0.01; Al(s) 0.39 -0.87 0.00; Ni(s) -0.41 1.56 -0.14; Ni(s) 2.99 -0.85 -0.20"}}, "run_times": ["a search for a fragment's poses with the learned potential PET-MAD (71 atoms): 281 s on 16 vCPUs (Intel Xeon).", "a search for a step's saddles with the learned potential PET-MAD (71 atoms): 754 s on 16 vCPUs (AMD EPYC).", "rev-vdW-DF2 search for a saddle and its ends in our DFT code, with the learned potential PET-MAD choosing the steps (71 atoms): 542 s on 16 vCPUs (AMD EPYC).", "rev-vdW-DF2 relaxation of a slab in our DFT code (64 atoms): 23 s on 16 vCPUs (AMD EPYC).", "rev-vdW-DF2 single point on a slab in our DFT code, with a search for lower electronic states, 3 runs (64 to 71 atoms): 12 to 171 s each on 16 vCPUs (AMD EPYC).", "r²SCAN+rVV10 single point on a slab in our DFT code, with a search for lower electronic states, 2 runs (64 to 71 atoms): 68 to 133 s each on 16 vCPUs (AMD EPYC, Intel Xeon).", "optB88-vdW single point on a slab in our DFT code, with a search for lower electronic states, 2 runs (64 to 71 atoms): 25 to 32 s each on 16 vCPUs (AMD EPYC).", "RPBE single point on a slab in our DFT code, with a search for lower electronic states, 2 runs (64 to 71 atoms): 17 to 81 s each on 16 vCPUs (AMD EPYC, Intel Xeon).", "searches for saddles and their ends with a learned potential, and not DFT (71 atoms): 20 s on one shared H100.", "rev-vdW-DF2 force constants of an adsorbate by finite differences in our DFT code, 2 runs (71 atoms): 153 to 314 s each on 16 vCPUs (AMD EPYC, Intel Xeon)."]}